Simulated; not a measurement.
{"formula": "LiTaO3", "space_group": "Pnma", "property": "point defect", "of": {"defect": "Ti on Ta's site"}, "method": {"name": "r²SCAN supercell at one k-point, searched from several starting structures in PBEsol, corrected for its size, and set against HSE06's band edges", "program": "VASP 6.6.1, with our DFT code for the band edges and the permittivity, and pydefect 0.10.1 for the correction", "known_error": "Twenty-four acceptors' levels were 0.26 eV from measured ones on average, and mostly too deep; formation energies were 0.5 eV off for Schottky and Frenkel pairs, nearly all in halides, and a like calculation of neutral oxygen vacancies was 0.8 eV off."}, "notes": ["Charges from +1 to −1 were calculated, in a supercell of 80 atoms whose images lie 9.9 Å apart. There, at one mean-value k-point, away from Γ, VASP relaxed nine defect structures with PBEsol, and then, with r²SCAN, the best at each charge that the defect held. A relaxation stops, often at its first step in the second functional, once it is predicted to gain under 4 meV more in the first or 8 meV in the second, and that gain is counted. One that runs out of steps may have up to 50 meV left. The size correction (after Kumagai and Oba) uses a static permittivity of 19 to 76 by axis.", "Where Ti has a partly filled d or f shell, its levels are less sure, since r²SCAN misplaces such a shell.", "The remaining notes are on the crystal's structure and ground state.", "In a wide-gap oxide of Ti, V, Nb, Ta, Mo or W, the gap in r²SCAN is typically 0 to 15% below the measured edge of absorption, by our tests."], "caution": "Some of these results are doubtful; see the notes after them.", "values": {"host_band_gap_eV": 4.24, "stable_charges": [1, 0, -1], "transition_levels": [{"charges": "+1/0", "above_valence_band_eV": null, "below_conduction_band_eV": null}, {"charges": "0/-1", "above_valence_band_eV": 0.86, "below_conduction_band_eV": 3.38}], "formation_energy_with_fermi_level_at_valence_band_top_eV": {"+1": null, "0": 1.77, "-1": 2.63}, "formation_energy_with_fermi_level_in_mid_gap_eV": 0.51, "growth_for_these_energies": {"favours_the_defect": "most", "chemical_potentials_from_elements_at_0_K_eV": {"Ti": -7.88, "Ta": -8.22}, "in_equilibrium_with": ["the phases into which the crystal would decompose, in its place", "O₂ gas at 1000 K and 1 bar", "solid Li₃TaO₄ from the Materials Project", "solid LiTa₃O₈ from the Materials Project", "solid Li₂TiO₃ from the Materials Project"]}, "unpaired_electrons": {"+1": null, "0": 1, "-1": 0}, "capture_of_a_carrier": {"charge_before": 0, "captures": "electron", "zero_phonon_line_eV": 3.38, "relaxation_energy_eV": null, "mean_phonon_energy_meV": null, "huang_rhys_factor": null, "classical_barrier_to_nonradiative_capture_eV": null, "emission_peak_if_radiative_eV": null, "emission_width_at_300_K_eV": null}}, "structure": {"cell": {"a": 5.076, "b": 8.499, "c": 4.702}, "sites": [["Li", "4a", 0, 0, 0], ["Ta", "4c", 0.0564, 0.25, 0.4431], ["O", "4c", 0.3917, 0.25, 0.6924], ["O", "8d", 0.2022, 0.6023, 0.7068]], "relaxed_in": "r²SCAN", "starting_structure": "a calculated one from the Materials Project"}, "ground_state": {"method": "r²SCAN", "program": "our DFT code", "energy_above_hull_meV_per_atom": 111, "magnetic_order": "none"}, "notes_on_the_results": {"notes": ["Aligned by the mean electrostatic potential, HSE06's valence-band top lies 0.76 eV below r²SCAN's, and its conduction-band bottom 0.32 eV above r²SCAN's, whose gap is 3.16 eV with the supercell's settings. These values leave out spin–orbit coupling, which hardly changes the ground state's gap. Unless it is said below, a deep level stays put while those edges move, so its depth changes by that edge's shift.", "At a charge of −1, it has 6 O at 1.87 to 2.11 Å, where Ta had 6 O at 1.91 to 2.08 Å. At a charge of 0, with one unpaired electron and 57% of the atoms' spin on one O, it has 6 O at 1.92 to 2.02 Å, where Ta had 6 O at 1.91 to 2.08 Å. At a charge of +1, it has 6 O at 1.92 to 2.00 Å, where Ta had 6 O at 1.91 to 2.08 Å, and lies 0.3 Å off the site, and 2 O atoms have moved 0.6 to 0.7 Å off their sites, and two O have formed a bond of 1.51 Å.", "Lower forms of this crystal don't count as competing phases. So where a listed phase is only such a form with defects in it, as judged by its atoms' distances to their neighbours, its energy is raised by this crystal's height above that form. These energies put the crystal 73 meV per atom above its competing phases of other formulas, so it is taken as level with them, which narrows the chemical potentials' range or fixes them.", "At a charge of 0 the defect can capture an electron from the conduction-band bottom, which frees 3.38 eV. The energy that the atoms then give to phonons is too sensitive to the small forces that were left on the initial structure, so it isn't given, and nor is what follows from it. Any error in HSE06's gap passes into these energies. Transitions within Ti's own d or f shells weren't calculated.", "O₂ is taken as no richer than at 1000 K and 1 bar, and all else is at 0 K. With the Fermi level less than 1.61 eV below the conduction-band bottom its energy is below zero, so it would form until it had pushed the Fermi level back. No growth is in equilibrium with so unstable a crystal. Its own atoms' chemical potentials are on average 0.07 eV higher than those that are used, and one element's may be many times that, which would shift the formation energies, but not the levels.", "The level (+1/0) lies inside r²SCAN's own valence band, and would leave the gap if it moved with that edge to HSE06's. By this method, the last hole at a charge of +1 is bound hardly more deeply, if at all, than one that traps itself in the perfect crystal, which gains 0.63 eV with its self-interaction avoided. So it may belong or pass to the host, and that charge may not be stable. The charge 0 is stable by only 0.08 eV, which is within this method's error, so it may not be stable at all. This Ti has no valence electron left to give once the defect's charge is −1, so at +1 the further holes are on the host's atoms. Only the nearest neighbours are listed, so longer bonds may be left out. In such a compound of Ta, HSE06's gap may be too wide as well as too narrow, and the levels' depths err with it. The edges' error also passes into the formation energies of charged states, and of those with a shallow or localised carrier.", "With two or more holes, this defect may have a lower structure than the search found, since two O atoms can then bond, and not every pair was tried. So the values that this is likeliest to change aren't given, and the others are for the structures that were found.", "The remaining notes are on the crystal's structure and ground state.", "The crystal lies 111 meV per atom above another structure of this formula, a measured one (COD 2101846) in space group R3c."]}, "run_times": {"this_property": ["Our DFT code, r²SCAN single point (20 atoms, 48 k-points): 11 s on 4 vCPUs (AMD EPYC).", "Our DFT code, HSE06 single point (20 atoms, 32 k-points): 26 s on 16 vCPUs (AMD EPYC).", "Our DFT code, r²SCAN single point with band energies (20 atoms, 108 k-points, bands at 4 k-points): 16 s on 4 vCPUs (Intel Xeon Platinum 8488C).", "Our DFT code, r²SCAN DFPT Γ-point phonons, permittivity and Born charges with their ground state (20 atoms, 48 k-points, 192-point k-mesh for the field's response in a reduced basis): 4.0 min on 16 vCPUs (AMD EPYC).", "pydefect, finite-size charge corrections, 10 runs: 2 to 4 s each on 4 vCPUs (AMD EPYC), summing to 24 s.", "Its runs, timed or not, include those on the perfect crystal, and any on an element, but not those behind its hull of competing phases."]}}